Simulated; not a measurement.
{"step": "NiCl2* + Si* → NiCl* + SiCl*", "face": "Ni(111)", "about": "Part of a network of reactions for the thermal atomic layer deposition of Ni on itself. The slab was cut from the crystal at rev-vdW-DF2's lattice (a = 3.497 Å), and is 6.1 Å thick, with its lowest 50% of atoms held. It's a magnet in rev-vdW-DF2, with up to 0.7 μB on an atom, and the learned potentials that proposed its structures take no spin. In rev-vdW-DF2's tests of this slab with Cl, CO and an adatom, a finer k-mesh than the energies' moved an energy of adsorption by up to 0.01 eV (0.8%), a wider cell (where the site was the same) by 0.007 eV (0.4%), and more held layers by 0.01 eV (0.6%), where the percentages are of those energies' mean size. r²SCAN+rVV10 makes the clean slab a stronger magnet than rev-vdW-DF2 does (0.81 μB an atom against 0.65), and can stand apart on it: counted from CH₄ and H₂, it puts a C atom 0.48 eV higher, against at most 0.13 on the pure metals without spin.", "method": "Plane-wave PAW DFT in our DFT code. rev-vdW-DF2 made the structures and vibrations, from starts that learned potentials proposed, and r²SCAN+rVV10, optB88-vdW and RPBE are single points on those structures. optB88-vdW is close kin to rev-vdW-DF2, so their agreement shows little, and RPBE has no dispersion, so it binds large fragments too weakly. A star marks what is adsorbed. Each fragment is alone in its cell on a clean face, where a film that grows is crowded and rough. Energies are electronic, with no zero-point energy unless they say so. The slab is Ni64, with its lowest 32 atoms held, in a cell of 0.85 nm² by 22.5 Å, with a dipole correction. Its k-mesh is 2×2 shifted for structures and 3×3 shifted for energies, which are extrapolated from a Gaussian smearing of 0.2 eV. Each energy had a search for lower electronic states. rev-vdW-DF2's also tested for a magnet, and the other methods have spin only where it found one. Wavenumbers are with the slab held still, so by the reduced mass the stretch of a bond to one of its atoms is too low, by up to about half where that atom is much the lighter. Reactants and products are each at their lowest found, and apart, from runs that aren't among those timed here. For a metal complex that any cycle doses, a whole silane, H2, O2, O3 and N2O, that is only among the forms in which it lands from the gas. Atoms count as bonded within 1.22 times the sum of their covalent radii plus 0.1 Å, and hollows of different stacking aren't told apart.", "search": "The learned potential PET-MAD began 36 scans and 80 guesses with the bonds half made, and refined the lowest, which it also tried at 24 other places. Another learned potential climbed from 32 copies of the lowest tops. DFT tried 1 of the lowest paths, and a lower one may exist. Moves between sites and conformers are taken to be faster than the step. One calculator jumped between all these structures, which is the likely cause of any warning on its trajectory's energy.", "known_errors": ["Against 15 barriers of small molecules on Ru, Rh, Ir and NiAl, derived from measurements (three are those of functionals that match molecular beams, one of them RPBE), the mean absolute error was 0.41 eV (46% of the mean size) in rev-vdW-DF2, 0.50 (55%) in r²SCAN+rVV10, 0.35 (39%) in optB88-vdW and 0.16 (18%) in RPBE. On average rev-vdW-DF2 put the 7 from the gas 0.56 eV (77%) too low, the 5 splittings on the surface 0.29 eV (31%) too low and the 3 recombinations 0.28 eV (22%) too high. In rev-vdW-DF2, 29 differences between them of over 0.2 eV (0.87 on average) were 58% off, and 86% had the right sign. So rev-vdW-DF2 missed our pass mark (0.2 eV and 25%, with differences under 50% off and 85% right in sign). RPBE met it. Trends between faces are barely tested. No measured case had a halogen, a precursor or a large ligand, or was on Mo or a silicide.", "In all 26 whole reactions that were checked against tabulated enthalpies (of metal halides, carbonyls and RuO₄), all four methods put the way from the gaseous precursor to the film too far uphill, by a mean 1.6 to 1.9 eV a molecule (47% to 57% of the mean size). Their spread doesn't show this error, and how it's shared among the steps is unknown.", "A random 162 steps were searched again on PET-MAD alone, about three times as hard and from another seed. In rev-vdW-DF2 its top was over 0.1 eV lower (about 14% of a typical barrier) in 24, and that much higher in 11. Only 10 of the lower ones were converged saddles that lead to the products, and those were at most 0.5 eV lower.", "As a test of the program alone, VASP made r²SCAN+rVV10 single points on the same structures for 1099 steps of smaller fragments without spin. Its barriers differed from our DFT code's by a mean 0.004 eV (0.6% of their mean size), and by at most 0.03."], "outcome": "The top is a saddle that was converged on DFT's forces, with a negative curvature along its mode. DFT relaxations from its two sides gave the structures before and after it. Those could stop at 0.05 eV/Å, so either may be a shelf and no true minimum. It's the highest point of a path of several stages, not all of which DFT followed.", "top_above_the_reactants_eV": {"rev-vdW-DF2": 0.16, "r²SCAN+rVV10": 0.22, "optB88-vdW": 0.2, "RPBE": 0.07, "range": "0.15 eV, 92% of their mean size (0.06 eV without RPBE)"}, "reaction_energy_eV": {"rev-vdW-DF2": 0.13, "r²SCAN+rVV10": 0.22, "optB88-vdW": 0.11, "RPBE": -0.27, "range": "0.49 eV, 268% of their mean size (0.11 eV without RPBE)", "signs": "differ, but only by RPBE's"}, "rates": {"about": "By transition-state theory, at kT/h over the highest in free energy of the top and the two sides, with no tunnelling, diffusion or count of equivalent paths. Where two fragments meet, a constant is per site, and is to be multiplied by both coverages. The adsorbate's atoms vibrate harmonically on a rigid slab, with imaginary modes and those under 50 cm⁻¹ raised to that, which understates the entropy of what is loosely bound.", "°C": [200, 300, 400], "forward": {"rev-vdW-DF2_zero_point_change_to_the_top_eV": -0.02, "rev-vdW-DF2_prefactor_over_the_top_at_300_°C_per_s": "3.9e+12", "log10_rate_constant_per_s": {"rev-vdW-DF2": [11.1, 11.3, 11.5], "r²SCAN+rVV10": [10.4, 10.8, 11.1], "optB88-vdW": [10.6, 11.0, 11.2], "RPBE": [12.0, 12.1, 12.2], "range": [1.6, 1.3, 1.1], "range_without_RPBE": [0.7, 0.5, 0.4]}}, "backward": {"rev-vdW-DF2_zero_point_change_to_the_top_eV": -0.02, "rev-vdW-DF2_prefactor_over_the_top_at_300_°C_per_s": "2.0e+12", "log10_rate_constant_per_s": {"rev-vdW-DF2": [12.2, 12.2, 12.3], "r²SCAN+rVV10": [12.5, 12.5, 12.5], "optB88-vdW": [11.6, 11.7, 11.8], "RPBE": [9.0, 9.6, 10.0], "range": [3.5, 2.9, 2.5], "range_without_RPBE": [0.9, 0.8, 0.7]}}}, "in_rev-vdW-DF2": {"apart": {"NiCl2*": "Ni to 3 Ni; Cl to 2 Ni; Cl to 1 Ni", "Si*": "Si to 3 Ni", "NiCl*": "Ni to 3 Ni; Cl to 1 Ni", "SiCl*": "Si to 3 Ni"}, "along_the_path": {"before": {"eV_against_the_top_on_the_structures_mesh": -0.5, "parting_Ni1–Cl2_Å": 2.25, "forming_Cl2–Si4_Å": 3.74, "bonded": "Ni to 3 Ni; Cl to 2 Ni; Cl to 1 Ni; Si to 3 Ni"}, "top": {"eV_against_the_top_on_the_structures_mesh": 0.0, "parting_Ni1–Cl2_Å": 2.19, "forming_Cl2–Si4_Å": 2.48, "bonded": "Ni to 3 Ni; Cl to 2 Ni; Si to 3 Ni"}, "after": {"eV_against_the_top_on_the_structures_mesh": -0.26, "parting_Ni1–Cl2_Å": 2.43, "forming_Cl2–Si4_Å": 2.15, "bonded": "Ni to 4 Ni; Cl to 2 Ni; Si to 3 Ni"}}, "at_the_top": {"bonds_to_the_slab_Å": {"Ni1–Ni(s)": [2.39, 2.42, 2.58], "Cl3–Ni(s)": [2.3, 2.39], "Si4–Ni(s)": [2.2, 2.24, 2.33]}, "own_bonds_Å": {"Ni1–Cl2": 2.19, "Ni1–Cl3": 2.25, "Ni1–Si4": 2.39, "Cl2–Si4": 2.48}, "bader_charge_e": -0.02, "bader_charges_e": {"Ni1": 0.3, "Cl2": -0.51, "Cl3": -0.47, "Si4": 0.67}, "work_function_eV": {"clean": 5.33, "with_it": 5.25}, "d_band_centre_of_the_bonded_atoms_when_clean_eV": -1.46, "moment_of_the_cell_μB": {"clean": 41.45, "with_it": 40.66}, "largest_move_of_a_slab_atom_Å": 0.13, "wavenumbers_cm-1": "69i 49 79 85 102 130 161 164 214 234 296 319", "structure_Å": "Ni1 0.00 0.00 1.94; Cl2 1.57 -1.11 2.98; Cl3 -1.03 1.99 2.06; Si4 -0.14 -2.37 1.71; Ni(s) -1.52 0.92 0.08; Ni(s) -0.28 -1.16 -0.12; Ni(s) 1.02 0.94 -0.04; Ni(s) -0.25 3.09 0.09; Ni(s) -1.52 -3.35 0.09; Ni(s) 0.98 -3.37 0.04"}}, "notes_on_the_results": {"doubts": ["The minimum just before the top, with the reactants side by side, lies 0.33 eV below them apart, so the barrier from there is that much higher."]}, "run_times": ["a search for a fragment's poses with the learned potential PET-MAD (67 atoms): 439 s on 16 vCPUs (AMD EPYC).", "a search for a step's saddles with the learned potential PET-MAD (68 atoms): 2,309 s on 16 vCPUs (Intel Xeon).", "rev-vdW-DF2 search for a saddle and its ends in our DFT code, with the learned potential PET-MAD choosing the steps (68 atoms): 5,451 s on 16 vCPUs (Intel Xeon).", "rev-vdW-DF2 relaxation of a slab in our DFT code (64 atoms): 78 s on 16 vCPUs (AMD EPYC).", "rev-vdW-DF2 single point on a slab in our DFT code, with a search for lower electronic states, 3 runs (64 to 68 atoms): 145 to 297 s each on 16 vCPUs (AMD EPYC, Intel Xeon).", "r²SCAN+rVV10 single point on a slab in our DFT code, with a search for lower electronic states, 2 runs (64 to 68 atoms): 550 to 1,441 s each on 16 vCPUs (Intel Xeon).", "optB88-vdW single point on a slab in our DFT code, with a search for lower electronic states, 2 runs (64 to 68 atoms): 158 to 312 s each on 16 vCPUs (AMD EPYC).", "RPBE single point on a slab in our DFT code, with a search for lower electronic states, 2 runs (64 to 68 atoms): 182 to 316 s each on 16 vCPUs (Intel Xeon).", "searches for saddles and their ends with a learned potential, and not DFT (68 atoms): 12 s on one shared H100.", "rev-vdW-DF2 force constants of an adsorbate by finite differences in our DFT code (68 atoms): 609 s on 16 vCPUs (AMD EPYC)."]}